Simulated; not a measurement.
{"formula": "C16H10Se4", "space_group": "P2_1/c", "property": "band gap", "method": {"name": "HSE06, without phonons or spin–orbit coupling, but for the values that name the coupling", "program": "dft", "known_error": ""}, "notes": ["Coordinates of k are in the reciprocal axes of the conventional cell."], "structure": {"cell": {"a": 9.599, "b": 12.983, "c": 5.731, "beta": 92.1}, "sites": [["C", "4e", 0.0242, 0.1193, 0.4322], ["C", "4e", 0.0818, 0.1589, 0.6393], ["C", "4e", 0.1081, 0.0695, 0.2763], ["C", "4e", 0.2241, 0.1492, 0.6895], ["C", "4e", 0.251, 0.0571, 0.3265], ["C", "4e", 0.3083, 0.098, 0.5351], ["C", "4e", 0.3373, 0.4994, 0.6646], ["C", "4e", 0.4617, 0.0294, 0.0819], ["H", "4e", 0.0166, 0.1974, 0.7623], ["H", "4e", 0.0636, 0.04, 0.1132], ["H", "4e", 0.0868, 0.6263, 0.1085], ["H", "4e", 0.2692, 0.1806, 0.8505], ["H", "4e", 0.4182, 0.0873, 0.5794], ["Se", "4e", 0.2646, 0.6304, 0.5684], ["Se", "4e", 0.45, 0.6562, 0.3149]], "relaxed_in": "r²SCAN+rVV10", "starting_structure": "a measured one from the Crystallography Open Database"}, "values": {"band_gap_eV": 1.75, "gap_type": "indirect", "valence_top_at": "zone-boundary point k = (0.5, 0.5, −0.5)", "conduction_bottom_at": "Γ", "least_direct_gap_eV": 1.85, "least_direct_gap_at": "Γ", "band_gap_with_spin_orbit_eV": 1.75}, "ground_state": {"method": "r²SCAN+rVV10", "program": "dft", "energy_above_hull_meV_per_atom": 230, "band_gap_eV": 1.03, "magnetic_order": "none"}, "notes_on_the_results": {"notes": ["Spin–orbit coupling doesn't change the gap in r²SCAN on this structure, and so is taken not to change HSE06's.", "The remaining notes are on the crystal's structure and ground state.", "Its volume ends 6% smaller than in the measured structure from which it began. The calculation leaves out thermal and zero-point expansion."]}, "run_times": {"this_property": ["HSE06 single point with band energies (60 atoms, 20 k-points, bands at 7 k-points): 45 s on 32 vCPUs (Intel Xeon).", "r²SCAN single point, 2 runs (60 atoms): 13 s (20 k-points) and 17 s (60 k-points) on 16 vCPUs.", "r²SCAN single point with band energies, 3 runs (60 atoms, 20 k-points): from 18 s (bands at 45 k-points) to 54 s (bands at 64 k-points) on 16 vCPUs (Intel Xeon), summing to 92 s.", "r²SCAN+SOC single point with band energies (60 atoms, 20 k-points, with a search for the band edges over many further k-points): 36 s on 16 vCPUs (Intel Xeon).", "Together these used 66 vCPU-minutes.", "Of these, the runs added for a study of the band edges with spin–orbit coupling (methods run: r²SCAN, r²SCAN+SOC) used 42 vCPU-minutes.", "A calculation may also rest on runs that weren't added for it."]}}